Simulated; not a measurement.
{"formula": "Cr2NiRu", "space_group": "I4/mmm", "property": "altermagnetism and spin splitting", "method": {"name": "r²SCAN", "program": "dft", "known_error": "Its classing of a given order agreed with a second analysis for all 137 antiferromagnets in our tests, so it is as sure as the calculated order and structure."}, "notes": ["In the calculated order, spins are opposed in all of the Cr–Cr pairs at 2.63 Å and in none at 3.61 Å. The real crystal's pattern can be another.", "The remaining notes are on the crystal's structure and ground state.", "r²SCAN puts the magnetic metals Cr, Fe and Co too low in energy beside many of their compounds, so one that has been made can seem unstable, most of all where that element is among its competing phases.", "r²SCAN can give a metal moments that are too large, or that the real one lacks, and can choose the wrong order.", "r²SCAN's large moments on Cr made several metals' volumes over 5% too large in our tests."], "values": {"is_altermagnet": false, "largest_spin_moment_within_a_sphere_μB": 2.52}, "structure": {"cell": {"a": 3.716, "c": 7.218}, "sites": [["Cr", "4d", 0, 0.5, 0.25], ["Ni", "2a", 0, 0, 0], ["Ru", "2b", 0, 0, 0.5]], "relaxed_in": "r²SCAN", "starting_structure": "a calculated one from the Alexandria database"}, "ground_state": {"method": "r²SCAN", "program": "dft", "energy_above_hull_meV_per_atom": 83, "magnetic_order": "antiferromagnetic"}, "notes_on_the_results": {"notes": ["It isn't an altermagnet, since a translation takes one spin's atoms to the other's, which makes the two spins' bands the same at every k-point. None of the orders that were searched is one."]}}